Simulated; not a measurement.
{"formula": "Te2SO4F6", "space_group": "P2_12_12_1", "property": "Bader charges", "method": {"name": "r²SCAN, with Bader's analysis of the density", "program": "our DFT code", "known_error": "In our tests on over 100 crystals, our DFT code's and VASP's mean charges of an element differed by 0.01 e in the median, and by about 0.3 e at most, in perchlorates, where our DFT code's match a calculation with all the electrons."}, "notes": ["A Bader charge is not an oxidation state: in a salt it's usually smaller, and in an alloy it also counts how the atoms share the space.", "Our own script averages the atoms' charges, and gives any maximum of the density on a bond between two like atoms of a non-metal or metalloid to those atoms.", "The values leave out spin–orbit coupling.", "The remaining notes are on the crystal's structure and ground state.", "The gap in r²SCAN is typically 20 to 30% too narrow, by our tests.", "With spin–orbit coupling a gap in r²SCAN is usually too narrow, so it needn't be nearer the real one than the gap without."], "caution": "The crystal's structure or ground state is in some doubt; see the notes after the results.", "structure": {"cell": {"a": 9.019, "b": 9.086, "c": 9.698}, "sites": [["Te", "4a", 0.0446, 0.1529, 0.0336], ["Te", "4a", 0.0632, 0.6724, 0.9165], ["S", "4a", 0.1597, 0.4589, 0.2165], ["O", "4a", 0.0445, 0.3508, 0.1754], ["O", "4a", 0.1327, 0.5081, 0.3604], ["O", "4a", 0.1586, 0.5865, 0.1229], ["O", "4a", 0.1915, 0.6108, 0.7138], ["F", "4a", -0.0067, 0.9766, 0.6027], ["F", "4a", 0.0857, 0.9704, 0.9406], ["F", "4a", 0.0656, 0.2213, 0.7298], ["F", "4a", 0.1057, 0.2005, 0.4721], ["F", "4a", 0.1515, 0.0767, 0.1805], ["F", "4a", 0.2297, 0.2195, 0.9672]], "relaxed_in": "r²SCAN", "starting_structure": "a calculated one from the Materials Project"}, "values": {"mean_charges_e": {"Te": 2.77, "S": 4.08, "O": -1.38, "F": -0.69}, "mean_basin_volumes_Å3": {"Te": 15.4, "S": 3.5, "O": 15.5, "F": 16.0}}, "ground_state": {"method": "r²SCAN", "program": "our DFT code", "energy_above_hull_meV_per_atom": 0, "magnetic_order": "none"}, "notes_on_the_results": {"notes": ["The basins leave out 3% of the cell, where the density is under 0.001 electrons per bohr³.", "The remaining notes are on the crystal's structure and ground state.", "The ground state's band edges weren't searched for again with spin–orbit coupling, so its gap with that may be too wide."]}, "run_times": {"this_property": ["Our DFT code, r²SCAN single point with Bader charges (52 atoms, 54 k-points): 68 s on 16 vCPUs (AMD EPYC)."]}}